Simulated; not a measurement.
{"step": "CH3CH2CHCH2* → CH3CHCHCH2* + H*", "face": "Ru(10-11)", "about": "Part of a network of reactions for the thermal atomic layer deposition of Ru on itself. The slab was cut from the crystal at rev-vdW-DF2's lattice (a = 2.711, c = 4.276 Å), and is 6.5 Å thick, with its lowest 50% of atoms held. In rev-vdW-DF2 its surface energy is 10% above that of the lowest face that was tried, (0001). In rev-vdW-DF2's tests of this slab with Cl, CO and an adatom, a finer k-mesh than the energies' moved an energy of adsorption by up to 0.02 eV (1.0%), a wider cell (where the site was the same) by 0.008 eV (0.4%), and more held layers by 0.09 eV (4.8%), where the percentages are of those energies' mean size.", "method": "Plane-wave PAW DFT in our DFT code. rev-vdW-DF2 made the structures and vibrations, from starts that learned potentials proposed, and r²SCAN+rVV10, optB88-vdW and RPBE are single points on those structures. optB88-vdW is close kin to rev-vdW-DF2, so their agreement shows little, and RPBE has no dispersion, so it binds large fragments too weakly. A star marks what is adsorbed. Each fragment is alone in its cell on a clean face, where a film that grows is crowded and rough. Energies are electronic, with no zero-point energy unless they say so. The slab is Ru56, with its lowest 28 atoms held, in a cell of 0.93 nm² by 25 Å, with a dipole correction. Its k-mesh is 2×2 shifted for structures and 3×3 for energies, which are extrapolated from a Gaussian smearing of 0.2 eV. Each energy had a search for lower electronic states. rev-vdW-DF2's also tested for a magnet, and the other methods have spin only where it found one. Wavenumbers are with the slab held still, so by the reduced mass the stretch of a bond to one of its atoms is too low, by up to about half where that atom is much the lighter. Reactants and products are each at their lowest found, and apart, from runs that aren't among those timed here. Free molecules and solids were relaxed in rev-vdW-DF2 too, in cells and meshes of their own, and each method has one cutoff for them and the slab. Atoms count as bonded within 1.22 times the sum of their covalent radii plus 0.1 Å, and hollows of different stacking aren't told apart.", "search": "The learned potential PET-MAD began 18 scans and 40 guesses with the bonds half made, and refined the lowest, which it also tried at 24 other places. Another learned potential climbed from 32 copies of the lowest tops. DFT tried 4 of the lowest paths, and a lower one may exist. Moves between sites and conformers are taken to be faster than the step. One calculator jumped between all these structures, which is the likely cause of any warning on its trajectory's energy.", "known_errors": ["Against 15 barriers of small molecules on Ru, Rh, Ir and NiAl, derived from measurements (three are those of functionals that match molecular beams, one of them RPBE), the mean absolute error was 0.41 eV (46% of the mean size) in rev-vdW-DF2, 0.50 (55%) in r²SCAN+rVV10, 0.35 (39%) in optB88-vdW and 0.16 (18%) in RPBE. On average rev-vdW-DF2 put the 7 from the gas 0.56 eV (77%) too low, the 5 splittings on the surface 0.29 eV (31%) too low and the 3 recombinations 0.28 eV (22%) too high. In rev-vdW-DF2, 29 differences between them of over 0.2 eV (0.87 on average) were 58% off, and 86% had the right sign. So rev-vdW-DF2 missed our pass mark (0.2 eV and 25%, with differences under 50% off and 85% right in sign). RPBE met it. Trends between faces are barely tested. No measured case had a halogen, a precursor or a large ligand, or was on Mo or a silicide.", "A random 162 steps were searched again on PET-MAD alone, about three times as hard and from another seed. In rev-vdW-DF2 its top was over 0.1 eV lower (about 14% of a typical barrier) in 24, and that much higher in 11. Only 10 of the lower ones were converged saddles that lead to the products, and those were at most 0.5 eV lower.", "As a test of the program alone, VASP made r²SCAN+rVV10 single points on the same structures for 1099 steps of smaller fragments without spin. Its barriers differed from our DFT code's by a mean 0.004 eV (0.6% of their mean size), and by at most 0.03."], "outcome": "The top is a saddle that was converged on DFT's forces, with a negative curvature along its mode. DFT relaxations from its two sides gave the structures before and after it. Those could stop at 0.05 eV/Å, so either may be a shelf and no true minimum.", "top_above_the_reactants_eV": {"rev-vdW-DF2": 0.13, "r²SCAN+rVV10": 0.13, "optB88-vdW": 0.19, "RPBE": 0.22, "range": "0.09 eV, 54% of their mean size (0.06 eV without RPBE)"}, "top_above_the_free_molecule_eV": {"rev-vdW-DF2": -1.61, "r²SCAN+rVV10": -1.93, "optB88-vdW": -1.44, "RPBE": -0.25, "range": "1.68 eV, 128% of their mean size (0.49 eV without RPBE)", "signs": "agree"}, "reaction_energy_eV": {"rev-vdW-DF2": -0.59, "r²SCAN+rVV10": -0.7, "optB88-vdW": -0.49, "RPBE": -0.37, "range": "0.33 eV, 61% of their mean size (0.21 eV without RPBE)", "signs": "agree"}, "rates": {"about": "By transition-state theory, at kT/h over the highest in free energy of the top and the two sides, with no tunnelling, diffusion or count of equivalent paths. Where two fragments meet, a constant is per site, and is to be multiplied by both coverages. The adsorbate's atoms vibrate harmonically on a rigid slab, with imaginary modes and those under 50 cm⁻¹ raised to that, which understates the entropy of what is loosely bound.", "°C": [200, 300, 400], "forward": {"rev-vdW-DF2_zero_point_change_to_the_top_eV": -0.11, "rev-vdW-DF2_prefactor_over_the_top_at_300_°C_per_s": "7.0e+12", "log10_rate_constant_per_s": {"rev-vdW-DF2": [12.5, 12.6, 12.7], "r²SCAN+rVV10": [12.5, 12.6, 12.7], "optB88-vdW": [11.9, 12.1, 12.3], "RPBE": [11.6, 11.9, 12.1], "range": [0.9, 0.7, 0.6], "range_without_RPBE": [0.6, 0.5, 0.4]}}, "backward": {"rev-vdW-DF2_zero_point_change_to_the_top_eV": 0.03, "rev-vdW-DF2_prefactor_over_the_top_at_300_°C_per_s": "2.0e+13", "log10_rate_constant_per_s": {"rev-vdW-DF2": [5.2, 6.6, 7.7], "r²SCAN+rVV10": [4.0, 5.7, 6.9], "optB88-vdW": [5.6, 7.0, 8.0], "RPBE": [6.6, 7.8, 8.7], "range": [2.6, 2.1, 1.8], "range_without_RPBE": [1.6, 1.3, 1.1]}}, "from_the_gas": {"about": "Of an ideal gas that is trapped at every collision, and then either leaves or takes this step, on 15 sites a nm².", "collisions_per_site_and_s_at_10_Pa": [11000.0, 9800.0, 9000.0], "log10_chance_per_collision": {"rev-vdW-DF2": [0.0, 0.0, 0.0], "r²SCAN+rVV10": [0.0, 0.0, 0.0], "optB88-vdW": [0.0, 0.0, 0.0], "RPBE": [-1.2, -1.8, -2.2], "range": [1.2, 1.8, 2.2], "range_without_RPBE": [0.0, 0.0, 0.0]}}}, "in_rev-vdW-DF2": {"apart": {"CH3CH2CHCH2*": "C to 2 Ru (×2); H to 1 Ru", "CH3CHCHCH2*": "C to 2 Ru (×3); H to 1 Ru (×2)", "H*": "H to 3 Ru"}, "along_the_path": {"before": {"eV_against_the_top_on_the_structures_mesh": -0.01, "parting_C6–H7_Å": 1.26, "bonded": "C to 2 Ru; C to 1 Ru (×2); H to 1 Ru"}, "top": {"eV_against_the_top_on_the_structures_mesh": 0.0, "parting_C6–H7_Å": 1.4, "bonded": "C to 2 Ru; C to 1 Ru (×2); H to 1 Ru"}, "after": {"eV_against_the_top_on_the_structures_mesh": -0.39, "parting_C6–H7_Å": 2.63, "bonded": "C to 2 Ru; C to 1 Ru (×2); H to 2 Ru"}}, "at_the_top": {"bonds_to_the_slab_Å": {"C1–Ru(s)": [2.18, 2.43], "C4–Ru(s)": [2.18], "C6–Ru(s)": [2.32], "H7–Ru(s)": [1.75]}, "own_bonds_Å": {"C1–C4": 1.47, "C4–C6": 1.45, "C6–H7": 1.4, "C6–C9": 1.52}, "bader_charge_e": -0.27, "bader_charges_e": {"C1": -0.23, "C4": -0.11, "C6": -0.06, "C9": 0.04}, "work_function_eV": {"clean": 5.2, "with_it": 4.26}, "d_band_centre_of_the_bonded_atoms_when_clean_eV": -1.38, "largest_move_of_a_slab_atom_Å": 0.15, "wavenumbers_cm-1": "465i 56 105 144 193 213 319 333 401 475 503 538 640 845 865 974 1000 1038 1057 1098 1153 1174 1258 1336 1358 1376 1423 1432 1634 2552 2917 2953 2968 2985 3013 3014", "structure_Å": "C1 0.00 0.00 1.74; H2 0.79 -0.78 2.00; H3 -0.93 -0.35 2.23; C4 0.45 1.36 2.06; H5 -0.31 2.08 2.37; C6 1.83 1.66 2.41; H7 2.69 1.81 1.31; H8 2.41 0.79 2.75; C9 2.11 2.94 3.18; H10 3.17 3.22 3.12; H11 1.84 2.79 4.24; H12 1.51 3.77 2.79; Ru(s) -0.84 0.28 -0.25; Ru(s) 1.35 -1.09 0.04; Ru(s) 1.39 1.74 0.13"}}, "notes": ["No barrier was sought between the gas and its adsorbed state."], "run_times": ["a search for a fragment's poses with the learned potential PET-MAD (68 atoms): 435 s on 16 vCPUs (AMD EPYC).", "a search for a step's saddles with the learned potential PET-MAD (68 atoms): 454 s on 16 vCPUs (Intel Xeon).", "rev-vdW-DF2 search for a saddle and its ends in our DFT code, with the learned potential PET-MAD choosing the steps, 2 runs (68 atoms): 305 to 1,055 s each on 16 vCPUs (AMD EPYC, Intel Xeon).", "rev-vdW-DF2 relaxation of a slab in our DFT code (56 atoms): 27 s on 16 vCPUs (AMD EPYC).", "rev-vdW-DF2 single point on a slab in our DFT code, with a search for lower electronic states, 3 runs (56 to 68 atoms): 19 to 386 s each on 16 vCPUs (AMD EPYC).", "r²SCAN+rVV10 single point on a slab in our DFT code, with a search for lower electronic states, 2 runs (56 to 68 atoms): 107 to 150 s each on 16 vCPUs (AMD EPYC).", "optB88-vdW single point on a slab in our DFT code, with a search for lower electronic states, 2 runs (56 to 68 atoms): 63 to 68 s each on 16 vCPUs (Intel Xeon).", "RPBE single point on a slab in our DFT code, with a search for lower electronic states, 2 runs (56 to 68 atoms): 29 to 33 s each on 16 vCPUs (AMD EPYC).", "searches for saddles and their ends with a learned potential, and not DFT (68 atoms): 13 s on one shared H100.", "rev-vdW-DF2 force constants of an adsorbate by finite differences in our DFT code, 2 runs (68 atoms): 510 to 815 s each on 16 vCPUs (AMD EPYC, Intel Xeon)."]}